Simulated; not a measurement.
{"what": "The passage of one H atom through monolayer 1H-WS₂ with one S vacancy in the upper face.", "series": ["Non-metal atoms through monolayer 1H-WS₂ with one S vacancy in the upper face (the atom changes)", "H atoms through openings in monolayer 1H-WS₂ (the opening changes)", "H atoms through sheets with one chalcogen vacancy in the upper face (the sheet changes)"], "method": "Plane-wave PAW DFT in VASP 6.6.1, with Gaussian smearing of 0.01 eV, and a correction of the energy for the cell's dipole. Structures, and every value that names no other method, are from r²SCAN+rVV10 on Γ alone, at its own lattice constant. Structures, paths and vibrations are on quicker settings (450 eV, coarser grids and softer datasets), and the values under energies are single points at 500 eV. At each minimum and top the next lower total moment was tried too. So was the next higher, if the free guest and the empty sheet have that much, if moments were opposed, or if the gap for turning a spin was under 1.2 eV. Where a low-lying state had two or more unpaired electrons on separate atoms, one start with those opposed was tried as well. The values of HSE06+D3(BJ), rev-vdW-DF2, RPBE+D3(0) are single points at those structures, from r²SCAN+rVV10's lowest spin state and any of another total within 0.4 eV, and not their own minima or saddles. D3 is added by the library dftd3, with no three-body term. Each value under energies includes the change that r²SCAN+rVV10 gave on a shifted 2×2 k-mesh. The periodic cell is neutral, with one guest, and the sheet free-standing, with no substrate or field. Spin is collinear, with no spin–orbit coupling. Energies are static, with no zero-point or thermal terms, except where they say so.", "search": "The learned potential PET-MAD-S 1.6 proposed the structures: it dropped the atom on up to ten spots of each face (or of one, where they're alike) and put it at 16 random places in the sheet, all within 2.4 Å of the defect's middle, and relaxed 8 ways through, of which 2 had their minima relaxed in DFT. The minima and tops given here were then relaxed in r²SCAN+rVV10, with every atom free and the cell fixed, by our own optimiser. A hop's images were roughly relaxed across it, each with a spring to its proposed place, and its saddle was then converged with no spring. A saddle's order was tested only in the guest's own vibrations. The atom was also dropped into the widest channel in r²SCAN+rVV10 itself, and straight over the potential's best landing if that lay within the sheet and no other drop had reached it. The path is the lowest over all those hops, which may be joined through copies by symmetry. Hops that looked far lower than the highest weren't climbed. No path was tried on which the atom stays behind in place of one of the sheet's, or carries one away, so a lower route may exist.", "lab_check": "This kind missed its only measured barrier: r²SCAN+rVV10 gives 4.2 eV for H through flat graphene, four times the 1.0 eV that one lab infers for it (Sun et al., arXiv:1912.09220), perhaps of another process. H's binding to graphene is within 3% of a value inferred from its lifetime on graphite, and Si's bond in graphene's vacancy within 4% of its imaged length. Six of seven observed sites or moments are right. The exception is H on h-BN, which is seen on B in a thin film, and here rests unbonded. Nothing is checked for the chalcogenides, or for a barrier at a defect.", "known_errors": "The search can miss a lower path or minimum. Two random cases that were searched again, harder and from another seed, gave the same within 1 meV, which is too few to say how often. The cell's size is still untested for atoms. The other functionals are at the main one's lattice constant, so part of their spread is strain. In graphene and h-BN, RPBE gains about 0.8 eV for each Å by which the sheet's bonds lengthen in all, which can be most of a low barrier, and rev-vdW-DF2 a third of that. ", "definitions": "A minimum counts if the guest has pulled none of the sheet's atoms from its place and lies within 3.2 Å of the defect's axis, or else only where no other was found. A landing is the lowest such one that an atom dropped from that side relaxed into, which can lie within the sheet, or any lower one on the paths at over 2.1 Å from the middle on that side, if the way from there has the same top. A barrier is the path's top over that landing, so it leaves out the energy to get away again afterwards. The binding energy is the free atom's and the empty sheet's, less that of the deepest minimum that counts, which needn't lie on the path. A height is over the sheet's middle plane, as that lies about the atom.", "empty_sheet": {"cell": "W27S53", "lattice_constant_A": 3.175, "faces_are_alike": false, "widest_straight_channel_radius_to_the_nuclei_A": 1.76, "cell_moment_muB": 0, "gap_between_the_cells_levels_at_Γ_eV": {"r²SCAN+rVV10": 1.48, "HSE06+D3(BJ)": 1.93}, "about": "It was relaxed from the lowest form that an earlier search, in our DFT code, had found from starts near the plain cut. One whose atoms have hopped to other sites could be lower.", "largest_move_as_the_opening_relaxed_A": 0.13}, "free_atom_moment_muB": {"r²SCAN+rVV10": 1.0, "HSE06+D3(BJ)": 1.0, "rev-vdW-DF2": 1.0, "RPBE+D3(0)": 1.0}, "energies": {"barrier_from_above_eV": {"r²SCAN+rVV10": 2.34, "HSE06+D3(BJ)": 2.38, "rev-vdW-DF2": 2.23, "RPBE+D3(0)": 2.22}, "barrier_from_below_eV": {"r²SCAN+rVV10": 0.78, "HSE06+D3(BJ)": 0.83, "rev-vdW-DF2": 0.68, "RPBE+D3(0)": 0.66}, "binding_energy_eV": {"r²SCAN+rVV10": 2.5, "HSE06+D3(BJ)": 2.57, "rev-vdW-DF2": 2.48, "RPBE+D3(0)": 2.37}, "top_over_the_free_atom_eV": {"r²SCAN+rVV10": -0.16, "HSE06+D3(BJ)": -0.19, "rev-vdW-DF2": -0.26, "RPBE+D3(0)": -0.16}, "deepest_minimum_over_half_a_molecule_of_H₂_eV": {"r²SCAN+rVV10": -0.17, "HSE06+D3(BJ)": -0.31, "rev-vdW-DF2": -0.06, "RPBE+D3(0)": -0.09}, "top_over_half_a_molecule_of_H₂_eV": {"r²SCAN+rVV10": 2.17, "HSE06+D3(BJ)": 2.07, "rev-vdW-DF2": 2.17, "RPBE+D3(0)": 2.13}, "deepest_minimum_over_an_adatom_on_the_perfect_sheet_eV": {"r²SCAN+rVV10": -2.03, "HSE06+D3(BJ)": -2.16, "rev-vdW-DF2": -1.94, "RPBE+D3(0)": -1.92}, "top_over_an_adatom_on_the_perfect_sheet_eV": {"r²SCAN+rVV10": 0.3, "HSE06+D3(BJ)": 0.22, "rev-vdW-DF2": 0.29, "RPBE+D3(0)": 0.3}}, "agreement": {"barrier_from_above": "The 4 functionals span 0.16 eV (7% of r²SCAN+rVV10's value), and agree on the sign.", "binding_energy": "The 4 functionals span 0.20 eV (8% of r²SCAN+rVV10's value), and agree on the sign.", "top_over_the_free_atom": "The 4 functionals span 0.10 eV (62% of r²SCAN+rVV10's value), and agree on the sign."}, "with_tighter_settings": {"about": "r²SCAN+rVV10's energies over the free guest and the empty sheet, in eV, repeated at 600 eV with a finer grid and most metals' harder datasets, both without the finer k-mesh.", "landing_from_above": {"usual": -2.492, "tighter": -2.517}, "landing_from_below": {"usual": -0.944, "tighter": -0.966}, "top_of_the_path": {"usual": -0.157, "tighter": -0.167}}, "the_guest's_vibrations_per_cm": {"about": "Harmonic, and negative where imaginary. The sheet is held still, so the top's lowest, which is taken as the one along the path, can be real. Those under about 100, or 200 for H, are within the noise.", "at_the_landing_from_above": [271, 1114, 1226], "at_the_top": [-652, 1113, 1609]}, "what_zero_point_energy_would_add_to_the_barrier_eV": 0.01, "rates": {"about": "Passages a second of an atom at the upper landing, by harmonic transition-state theory with no tunnelling: the prefactor times exp(−barrier/kT). The prefactor has only the guest's own vibrations and zero-point energy, with the sheet held still and soft or imaginary modes taken as at least 50 cm⁻¹, so it's rough, by a factor of ten or more. It leaves out getting away on the far side, and the atom's leaving, pairing or etching the sheet by easier ways.", "at_25_C": {"log10_of_the_prefactor_per_s": 12.5, "log10_of_the_rate_per_s": {"r²SCAN+rVV10": -27.0, "HSE06+D3(BJ)": -27.7, "rev-vdW-DF2": -25.2, "RPBE+D3(0)": -25.0}, "spread_in_decades": 2.7}, "at_400_C": {"log10_of_the_prefactor_per_s": 12.7, "log10_of_the_rate_per_s": {"r²SCAN+rVV10": -4.8, "HSE06+D3(BJ)": -5.1, "rev-vdW-DF2": -4.0, "RPBE+D3(0)": -3.9}, "spread_in_decades": 1.2}}, "landing_from_above": {"height_A": 0.99, "nearest_neighbours_A": {"W": [1.93, 1.93]}, "moment_in_the_guest's_paw_sphere_muB": 0.0, "guest_bader_charge_e": -0.41, "largest_move_of_a_sheet_atom_A": 0.12, "cell_moment_muB": {"r²SCAN+rVV10": 1.0, "HSE06+D3(BJ)": 1.0, "rev-vdW-DF2": 1.0, "RPBE+D3(0)": 1.0}, "gap_between_the_cells_levels_at_Γ_eV": {"r²SCAN+rVV10": 0.58, "HSE06+D3(BJ)": 1.1}}, "landing_from_below": {"height_A": -2.84, "nearest_neighbours_A": {"S": [1.37]}, "moment_in_the_guest's_paw_sphere_muB": 0.0, "guest_bader_charge_e": 0.03, "largest_move_of_a_sheet_atom_A": 0.18, "cell_moment_muB": {"r²SCAN+rVV10": 1.0, "HSE06+D3(BJ)": 1.0, "rev-vdW-DF2": 1.0, "RPBE+D3(0)": 1.0}, "largest_opposed_moments_in_the_atoms'_spheres_muB": {"HSE06+D3(BJ)": [0.44, -0.12]}, "gap_between_the_cells_levels_at_Γ_eV": {"r²SCAN+rVV10": 0.55, "HSE06+D3(BJ)": 1.05}}, "top_of_the_path": {"height_A": -1.44, "nearest_neighbours_A": {"S": [1.46], "W": [1.93]}, "moment_in_the_guest's_paw_sphere_muB": 0.0, "guest_bader_charge_e": 0.02, "largest_move_of_a_sheet_atom_A": 0.19, "cell_moment_muB": {"r²SCAN+rVV10": 1.0, "HSE06+D3(BJ)": 1.0, "rev-vdW-DF2": 1.0, "RPBE+D3(0)": 1.0}, "largest_opposed_moments_in_the_atoms'_spheres_muB": {"HSE06+D3(BJ)": [0.46, -0.08]}, "gap_between_the_cells_levels_at_Γ_eV": {"r²SCAN+rVV10": 0.63, "HSE06+D3(BJ)": 1.13}, "energy_of_deforming_the_sheet_alone_eV": 0.42}, "path": {"about": "From above to below, in r²SCAN+rVV10 on the quicker settings and the coarser mesh. Energies count from the landing from above, and the images' include the smearing's entropy. Images are only roughly relaxed, on springs, and can lie a few per cent over a saddle. Of two humps in a hop that mirror each other only one was climbed.", "steps": [{"minimum_eV": 0.0, "height_A": 0.99, "nearest_neighbours_A": {"W": [1.93, 1.93]}}, {"hop": "climbed", "top_eV": "at one of its ends", "images_height_A": [0.99, 0.98, 0.96, 0.94, 0.92], "images_eV": [0.0, 0.0, 0.0, 0.0, 0.0], "images_cell_moment_muB": [1.0, 1.0, 1.0, 1.0, 1.0]}, {"minimum_eV": 0.0, "height_A": 0.92, "nearest_neighbours_A": {"W": [2.0, 2.04, 2.06]}}, {"hop": "climbed", "top_eV": 2.32, "images_height_A": [0.92, 1.05, 0.95, 0.6, 0.11, -0.39, -0.88, -1.44, -1.69, -1.89, -2.23, -2.61, -2.79, -2.84], "images_eV": [0.0, 0.01, 0.31, 0.96, 1.16, 1.41, 1.99, 2.32, 2.22, 2.07, 2.12, 2.0, 1.65, 1.55], "images_cell_moment_muB": [1.0, 1.0, 1.0, 1.0, 1.0, 1.0, 1.0, 1.0, 1.0, 1.0, 1.0, 1.0, 1.0, 1.0]}, {"minimum_eV": 1.55, "height_A": -2.84, "nearest_neighbours_A": {"S": [1.37]}}], "crosses_this_far_from_the_axis_A": 1.7}, "structures": {"about": "Cartesian positions in Å, from r²SCAN+rVV10, of the guest and then of 24 of the sheet's atoms about its way.", "cell": [[14.286, 8.248, 0.0], [-14.286, 8.248, 0.0], [0.0, 0.0, 17.0]], "empty": ["W 3.14 -1.81 -0.03", "S 4.72 -2.73 1.55", "S 4.76 -2.75 -1.56", "W 1.52 0.88 -0.08", "S 3.08 0.00 1.52", "S 3.16 0.02 -1.60", "W 4.74 0.92 0.00", "W -1.52 0.88 -0.08", "S 0.00 0.00 -1.69", "S -1.54 2.66 1.52", "S -1.60 2.73 -1.60", "W 0.00 3.63 -0.03", "S 1.54 2.66 1.52", "S 1.60 2.73 -1.60", "W -1.58 -4.56 0.00", "W -3.14 -1.81 -0.03", "S -1.54 -2.66 1.52", "S -1.56 -2.75 -1.60", "W 1.58 -4.56 0.00", "W 0.00 -1.75 -0.08", "S 1.54 -2.66 1.52", "S 1.56 -2.75 -1.60", "S -3.08 0.00 1.52", "S -3.16 0.02 -1.60"], "landing_from_above": ["H 0.23 -0.14 0.96", "W 3.16 -1.83 -0.03", "S 4.75 -2.74 1.55", "S 4.77 -2.75 -1.56", "W 1.56 0.84 -0.05", "S 3.12 -0.02 1.55", "S 3.18 0.01 -1.59", "W 4.75 0.91 0.01", "W -1.61 0.93 -0.13", "S -0.01 0.00 -1.65", "S -1.57 2.68 1.51", "S -1.60 2.78 -1.62", "W -0.01 3.63 -0.02", "S 1.54 2.66 1.53", "S 1.59 2.72 -1.57", "W -1.57 -4.56 0.02", "W -3.15 -1.81 -0.02", "S -1.53 -2.67 1.53", "S -1.56 -2.74 -1.57", "W 1.59 -4.57 0.01", "W 0.05 -1.77 -0.05", "S 1.58 -2.70 1.55", "S 1.58 -2.76 -1.59", "S -3.11 0.02 1.51", "S -3.21 0.00 -1.62"], "landing_from_below": ["H 0.00 -0.06 -2.88", "W 3.17 -1.82 -0.04", "S 4.74 -2.73 1.55", "S 4.78 -2.76 -1.56", "W 1.65 0.88 -0.11", "S 3.13 -0.01 1.53", "S 3.23 0.00 -1.63", "W 4.77 0.91 -0.01", "W -1.65 0.88 -0.11", "S 0.00 0.02 -1.51", "S -1.56 2.66 1.51", "S -1.61 2.77 -1.61", "W 0.00 3.63 -0.03", "S 1.56 2.66 1.51", "S 1.61 2.77 -1.61", "W -1.58 -4.56 0.01", "W -3.17 -1.81 -0.04", "S -1.56 -2.66 1.53", "S -1.57 -2.76 -1.59", "W 1.58 -4.56 0.01", "W 0.00 -1.79 -0.06", "S 1.56 -2.66 1.54", "S 1.57 -2.76 -1.59", "S -3.12 -0.01 1.53", "S -3.23 0.00 -1.63"], "top_of_the_path": ["H 0.95 -0.91 -1.50", "W 3.14 -1.81 -0.04", "S 4.71 -2.72 1.55", "S 4.77 -2.75 -1.55", "W 1.53 0.97 -0.14", "S 3.05 0.03 1.48", "S 3.21 0.02 -1.62", "W 4.75 0.93 -0.01", "W -1.47 0.83 -0.07", "S -0.04 0.11 -1.85", "S -1.51 2.64 1.52", "S -1.59 2.72 -1.58", "W 0.02 3.65 -0.04", "S 1.55 2.68 1.52", "S 1.62 2.81 -1.63", "W -1.59 -4.58 -0.01", "W -3.16 -1.84 -0.04", "S -1.55 -2.68 1.52", "S -1.62 -2.79 -1.64", "W 1.57 -4.58 0.00", "W -0.09 -1.80 -0.14", "S 1.49 -2.65 1.48", "S 1.59 -2.81 -1.63", "S -3.05 -0.02 1.53", "S -3.16 0.02 -1.58"]}, "run_times": ["r²SCAN+rVV10 relaxations of the perfect sheet's unit in VASP, at eight lattice constants (3 atoms): 508 s on 32 vCPUs (AMD EPYC).", "r²SCAN+rVV10 relaxation in VASP, with any trials of other spin states, 9 runs (80 to 81 atoms): 297 to 7,577 s each on 32 vCPUs (AMD EPYC, Intel Xeon).", "a search for resting places and paths, by the learned potential PET-MAD-S 1.6 (81 atoms): 849 s on 8 vCPUs (AMD EPYC).", "r²SCAN+rVV10 relaxation of one image across its path, in VASP, 42 runs (81 atoms): 774 to 6,272 s each on 16 vCPUs (AMD EPYC, Intel Xeon).", "r²SCAN+rVV10 search for a saddle in VASP, with the guest's vibrations and any trials of other spin states there, 3 runs (81 atoms): 2,108 to 8,302 s each on 32 vCPUs (AMD EPYC).", "single points in VASP, with any trials of other spin states, by r²SCAN+rVV10, rev-vdW-DF2, RPBE+D3(0), 4 runs (80 to 81 atoms): 2,289 to 11,411 s each on 16 vCPUs (AMD EPYC).", "single points in VASP, with any trials of other spin states, by r²SCAN+rVV10, HSE06+D3(BJ), 4 runs (80 to 81 atoms): 2,567 to 6,144 s each on 32 vCPUs (AMD EPYC).", "single points in VASP, with any trials of other spin states, by r²SCAN+rVV10, 6 runs (1 to 81 atoms): 195 to 2,893 s each on 32 vCPUs (AMD EPYC, Intel Xeon).", "single points in VASP, with any trials of other spin states, by r²SCAN+rVV10 (80 atoms): 469 s on 16 vCPUs (AMD EPYC).", "the guest's vibrations by finite differences, in r²SCAN+rVV10, in VASP (81 atoms): 1,662 s on 16 vCPUs (AMD EPYC).", "single points in VASP, with any trials of other spin states, by r²SCAN+rVV10, rev-vdW-DF2, RPBE+D3(0), 2 runs (1 to 2 atoms): 234 to 412 s each on 8 vCPUs (AMD EPYC).", "single points in VASP, with any trials of other spin states, by r²SCAN+rVV10, HSE06+D3(BJ), 2 runs (1 to 2 atoms): 165 to 475 s each on 8 vCPUs (AMD EPYC, Intel Xeon).", "single points in VASP, with any trials of other spin states, by r²SCAN+rVV10 (1 atoms): 94 s on 8 vCPUs (AMD EPYC).", "r²SCAN+rVV10 relaxation in VASP, with any trials of other spin states (2 atoms): 126 s on 8 vCPUs (AMD EPYC)."]}